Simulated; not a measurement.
{"fragment": "P2", "formula": "P2", "face": "TaSi₂(10-12)", "about": "Part of a survey of atoms and small clusters of C, B, Si and P, some with N or O, which a precursor or co-reactant might leave in the thermal atomic layer deposition of TaSi2 on itself. The slab was cut from the crystal at rev-vdW-DF2's lattice (a = 4.800, c = 6.586 Å), and is 7.6 Å thick, with its lowest 52% of atoms held and Si outermost. In rev-vdW-DF2 it had the lowest surface energy of 24 endings of 6 low-index faces that aren't polar, each in its smallest cell, at chemical potentials midway between those of the film's equilibria with its two neighbouring solids. In rev-vdW-DF2's tests of this slab with Cl, CO and an adatom, a finer k-mesh than the energies' moved an energy of adsorption by up to 0.009 eV (0.6%), a wider cell (where the site was the same) by 0.01 eV (0.7%), and more held layers by 0.06 eV (3.8%), where the percentages are of those energies' mean size.", "method": "Plane-wave PAW DFT. rev-vdW-DF2 made the structures and vibrations, from starts that learned potentials proposed, and r²SCAN+rVV10, optB88-vdW and RPBE are single points on those structures. optB88-vdW is close kin to rev-vdW-DF2, so their agreement shows little, and RPBE has no dispersion, so it binds large fragments too weakly. A star marks what is adsorbed. Each fragment is alone in its cell on a clean face, where a film that grows is crowded and rough. Energies are electronic, with no zero-point energy unless they say so. The slab is Ta27Si60, with its lowest 45 atoms held, in a cell of 1.53 nm² by 22.5 Å, with a dipole correction. Its k-mesh is 2×2 shifted for structures and 3×3 shifted for energies, which are extrapolated from a Gaussian smearing of 0.2 eV. Each energy had a search for lower electronic states. rev-vdW-DF2's also tested for a magnet, and the other methods have spin only where it found one. Free molecules and solids were relaxed in rev-vdW-DF2 too, in cells and meshes of their own, and each method has one cutoff for them and the slab. Atoms count as bonded within 1.22 times the sum of their covalent radii plus 0.1 Å, and hollows of different stacking aren't told apart. Wavenumbers are with the slab held still, so by the reduced mass the stretch of a bond to one of its atoms is too low, by up to about half where that atom is much the lighter.", "search": "The learned potential PET-MAD relaxed 40 starts, which were made by docking it at random sites. It then tried 16 changes to the lowest. Another learned potential relaxed 48 more starts. DFT relaxed 2 of the proposed structures.", "known_errors": ["Against 9 binding energies of H, O and small molecules on Ru, Rh and Ir, derived from measurements, the mean absolute error was 0.33 eV (29% of the mean size) in rev-vdW-DF2, 0.49 (43%) in r²SCAN+rVV10, 0.33 (29%) in optB88-vdW and 0.29 (25%) in RPBE. In rev-vdW-DF2, all of them were too strong. RPBE's error is mostly that of NH₃ and two alkanes, which it binds too weakly or not at all. In rev-vdW-DF2, 7 differences between them of over 0.2 eV (0.61 on average) were 25% off, and 100% had the right sign. So rev-vdW-DF2 missed our pass mark (0.2 eV and 25%, with differences under 50% off and 85% right in sign). Trends between faces are barely tested. No measured case had a halogen, a precursor or a large ligand, or was on Mo or a compound.", "No measured case had B, Si, P, a bare cluster or a C–C scission, and the error in an energy of formation grows with each atom.", "A random 75 early fragments were searched again, about three times as hard and from another seed. In rev-vdW-DF2 that found a state over 0.1 eV lower (3% of a mean formation energy) in 6 of them, by at most 0.8 eV. The larger ones among them had had about 50 to 65 starts on PET-MAD, where later ones have 112."], "first_starts_that_became_something_else_on_PET-MAD": {"2 P*": 3}, "formation_energy_eV": {"reaction": "2 PH3(g) → P2* + 3 H2(g)", "rev-vdW-DF2": -2.71, "r²SCAN+rVV10": -2.75, "optB88-vdW": -2.63, "RPBE": -1.91, "range": "0.84 eV, 34% of their mean size (0.12 eV without RPBE)", "signs": "agree"}, "formation_energy_per_atom_eV": {"rev-vdW-DF2": -1.35, "r²SCAN+rVV10": -1.37, "optB88-vdW": -1.31, "RPBE": -0.95}, "in_rev-vdW-DF2": {"bonded": "P to 2 Si and 1 Ta; P to 1 Si and 2 Ta", "bonds_to_the_slab_Å": {"P1–Si(s)": [2.29, 2.35], "P1–Ta(s)": [2.71], "P2–Si(s)": [2.32], "P2–Ta(s)": [2.52, 2.64]}, "own_bonds_Å": {"P1–P2": 2.28}, "bader_charge_e": -1.51, "bader_charges_e": {"P1": -0.79, "P2": -0.72}, "work_function_eV": {"clean": 4.94, "with_it": 4.89}, "d_band_centre_of_the_bonded_atoms_when_clean_eV": 0.59, "largest_move_of_a_slab_atom_Å": 1.08, "wavenumbers_cm-1": "183 243 256 267 307 339", "poses_and_their_eV_above_it_on_the_structures_mesh": [["P to 2 Si and 1 Ta; P to 1 Si and 2 Ta", 0.0], ["P to 1 Si and 2 Ta; P to 2 Si and 1 Ta", 0.4]], "structure_Å": "P1 0.00 0.00 0.84; P2 1.01 -2.02 0.51; Ta(s) -0.29 -1.13 -1.61; Si(s) 0.71 1.58 -0.66; Si(s) -2.23 0.03 0.10; Ta(s) 2.83 -2.24 -1.22; Si(s) -0.64 -3.53 -0.10"}, "notes_on_the_results": {"doubts": ["It moves an atom of the slab by 1.08 Å, so it doesn't simply lie on the face as that was cut."]}, "run_times": ["a search for a fragment's poses with the learned potential PET-MAD (89 atoms): 151 s on 16 vCPUs (AMD EPYC).", "relaxations with a learned potential, and not DFT (89 atoms): 7 s on one shared H100.", "rev-vdW-DF2 relaxation of a slab, 3 runs (87 to 89 atoms): 36 to 177 s each on 16 vCPUs (AMD EPYC, Intel Xeon).", "rev-vdW-DF2 single point on a slab, with a search for lower electronic states, 3 runs (87 to 89 atoms): 24 to 279 s each on 16 vCPUs (AMD EPYC).", "r²SCAN+rVV10 single point on a slab, with a search for lower electronic states, 2 runs (87 to 89 atoms): 109 to 166 s each on 16 vCPUs (AMD EPYC).", "optB88-vdW single point on a slab, with a search for lower electronic states, 2 runs (87 to 89 atoms): 45 to 53 s each on 16 vCPUs (AMD EPYC).", "RPBE single point on a slab, with a search for lower electronic states, 2 runs (87 to 89 atoms): 39 to 104 s each on 16 vCPUs (AMD EPYC, Intel Xeon).", "rev-vdW-DF2 force constants of an adsorbate by finite differences in the DFT code (89 atoms): 219 s on 16 vCPUs (AMD EPYC)."]}